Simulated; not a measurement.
{"formula": "La4As3", "space_group": "I-43d", "property": "surface energy and work function", "of": {"face": "(1 0 0)", "termination": "half a plane of As, with 2 La at 0.62 Å beneath it as cut"}, "method": {"name": "r²SCAN+rVV10 on a slab", "program": "dft", "known_error": "In our r²SCAN tests, work functions were 0.2 eV too low on average and up to 0.7 (37 faces of 16 crystals), and five elements' mean surface energies within 21% of measurement; compounds' are untested."}, "notes": ["The surface stress is rough: in our test on one face of a metal, it went from 0.8 to 1.9 N/m with the mesh and the thickness.", "The cut leaves half of one plane on each side, and a face that ends in a whole plane can have very different values.", "The cut breaks 19.0 La–As (3.03 to 3.34 Å) and 9.5 La–La (3.57 to 3.98 Å) bonds per nm², for the two new faces together.", "The slab is bare and stoichiometric. A learned potential (PET-OMat) chose its cut and starting positions, from which r²SCAN+rVV10 relaxed it. A reconstruction may have been missed, and no other thickness was tried."], "structure": {"cell": {"a": 9.18}, "sites": [["La", "16c", 0.0678, 0.0678, 0.0678], ["As", "12a", 0.375, 0, 0.25]], "relaxed_in": "r²SCAN+rVV10", "starting_structure": "a calculated one from the Materials Project", "slab": {"atoms": 42, "thickness_A": 13.8, "surface_cell": {"a": 9.18, "b": 9.18, "gamma": 90.0}}}, "values": {"surface_energy_J_per_m2": 1.22, "work_function_eV": 2.75, "tensile_surface_stress_averaged_over_directions_N_per_m": 0.8, "outer_atoms_move_out_from_slab_middle_A": {"As": -0.18}}, "ground_state": {"method": "r²SCAN+rVV10", "program": "dft", "energy_above_hull_meV_per_atom": 21, "magnetic_order": "none"}, "notes_on_the_results": {"notes": ["Another cut of this face gives 1.13 J/m², as the mean of its two sides."]}, "run_times": {"this_property": ["The learned potential PET-OMat, first guess at the structure, which DFT may not use (14 atoms): 10 s on 4 vCPUs (AMD EPYC).", "The learned potential PET-OMat, screening and relaxations of candidate slabs, 3 runs (at most 112 atoms): from 55 s (1 face) to 2.7 min (8 faces) on 16 vCPUs (AMD EPYC), summing to 4.8 min.", "r²SCAN+rVV10 relaxation in a fixed cell, 7 runs (cell with vacuum): from 76 s (28 atoms, 25 k-points, 5 steps) to 14 min (84 atoms, 10 k-points, 6 steps) on 16 vCPUs (AMD EPYC), summing to 35 min.", "r²SCAN+rVV10 single point, 13 runs: from 35 s (14 atoms, 490 k-points) to 10 min (84 atoms, 21 k-points, cell with vacuum) on 16 vCPUs (AMD EPYC), summing to 41 min.", "Together these used 21 vCPU-hours.", "These runs were for 7 cuts of its faces together."]}}